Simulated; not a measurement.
{"material": "amorphous SiO₂/largely crystalline HfO₂ with an oxide layer of Sm, at 3.6×10¹⁴ cations/cm²", "family": "thinner and thicker dipole layers between amorphous silica and largely crystalline hafnia", "design": {"dopant": "Sm", "codopant": null, "share": 50, "cations": 4}, "added_cations_1e14_per_cm2": {"Sm": 3.63}, "method": "Learned potentials made this structure. NEP89 quenched the two films, and PET-MAD relaxed them, and then, with every mass set to 25 u, melted the middle of the stack at 5000 K, held it at 3200 K for 4.5 ps, cooled it to 1400 K in 9 ps and then to 100 K, and relaxed it. r²SCAN in our DFT code at 500 eV (PAW, Γ point, dipole correction) then relaxed it for up to 12 steps, towards 0.12 eV/Å. Atoms tagged 0 stayed where the potentials put them, and those tagged 2 moved as one body. The undoped stacks' and crystalline oxides' values were calculated beforehand in our DFT code, with the same PAW files. A threshold shift is the vacuum step of a blank, which is the same stack with a layer of HfO₂, less this stack's. The learned potential is poor for open 4f shells, so it melted Y in place of Sm, and only the DFT relaxation tells the two apart. There Sm is trivalent, with its 4f electrons held in the core, so their levels are left out of the gap. The blank's layer has as many cations as this one. What HSE06 adds to the blank is taken from a blank with eight. No cell was tested for whether bonds still join the silica to the hafnia.", "check_against_measurements": "At this dose the method failed its check. With La, Al and Y, mean shifts from the blank were 0.165 V off, where predicting no shift gives 0.166, though the three came out in the measured order. From the stack with no layer, which wasn't the check's zero, they were 0.05 V off. The measured values were interpolated or scaled from other doses, and the other elements and quantities are unchecked at this one. No measured shift was compared for Sm.", "limits": "There is no silicon channel, gate metal or fixed charge, and the layer was put at the interface by hand. The potentials have no explicit long-range electrostatics. PET-MAD's energies favour large dipoles more than r²SCAN's do, so it probably exaggerates differences between layers. The slab's free faces can set its gap. The melt's height is fixed by an assumed volume for each oxide, which the added thickness mostly repeats.", "note": "This is one small glass. Its step scatters from glass to glass by 0.6 to 1.2 V, depending on the layer, so only the mean of many is a prediction. A state's shares are as our DFT code divides it among the atoms, and another division would give other shares.", "caution": "Some of these results are doubtful; see the notes after them.", "zero_of_the_shifts": "The blank only adds HfO₂ to HfO₂, which should shift nothing, yet its vacuum step lies 0.21 ± 0.05 V from that of the stack with no layer, for an unknown cause. So the zero of these shifts is unsure by about that much, and those from the blank were mostly more negative than the measured ones.", "threshold_shift_of_all_cells_V": {"mean": -0.344, "standard_error": 0.074, "cells": 128, "mean_from_the_stack_with_no_layer": -0.13}, "r2SCAN": {"vacuum_step_hafnia_less_silica_eV": -1.664, "slab_gap_eV": 4.307, "highest_filled_state_shares": {"O": 0.94, "Si": 0.03, "Hf": 0.01, "Sm": 0.02}, "lowest_empty_state_shares": {"O": 0.4, "Si": 0.0, "Hf": 0.59, "Sm": 0.01}, "threshold_shift_V": 0.351, "largest_force_left_eV_per_angstrom": 0.106, "dopants": {"Sm": {"effective_coordination_number": 5.88, "oxygen_bond_angstrom": 2.351, "share_of_its_oxygens_on_Si": 0.29, "share_of_its_oxygens_on_Hf": 0.81}}, "Si_O_Si_bridges": 43, "oxygens_on_one_Si": 10, "O_O_bonds": 0}, "structure_from_the_learned_potentials": {"cell_angstrom": [10.5, 10.5, 28.0], "elements": "O Si O Si O O O Si Si Si Si O O O O O O O Si O O O O O O O O Si Si O O O Si Si Si Si O O O O O Si O Si Si O O Si O O O Si Si Si O O Si O O O O O O O O O O Si Si O O Si O O O O Hf O Hf O Hf O O O O O O O Hf O O O O Hf O Hf Hf Hf Hf Hf O O O O O O O O Hf Hf O O O O O O O O Hf Hf O O Hf O Hf O O Hf O Hf O Hf O O Hf O Hf O Hf Hf O Hf O O O Sm Sm O O Sm O Sm O O", "tags": "1110001101110111100011001101110100101100111100011110000000010000010000011221121111111212211212212211222212111121112221121222222221121121221211221111111111", "positions_angstrom": [[0.162, 3.993, 11.774], [3.56, 2.074, 12.202], [6.583, 2.672, 10.028], [8.991, 2.382, 6.467], [5.299, 9.043, 7.366], [9.316, 6.219, 5.381], [10.264, 9.886, 15.089], [8.638, 0.937, 11.865], [4.609, 7.704, 7.949], [1.74, 4.307, 11.384], [6.435, 2.844, 11.659], [1.708, 10.074, 10.188], [9.418, 9.768, 7.728], [10.393, 2.929, 14.665], [6.892, 5.63, 9.724], [1.684, 6.584, 15.136], [4.26, 5.2, 9.747], [3.86, 3.095, 8.254], [1.38, 1.75, 6.826], [6.755, 5.609, 5.374], [2.846, 3.564, 12.341], [4.901, 7.649, 9.52], [10.026, 8.776, 5.38], [5.055, 3.831, 6.115], [6.018, 4.266, 12.263], [10.296, 0.697, 11.745], [8.08, 2.36, 7.821], [5.453, 6.248, 10.162], [10.284, 5.617, 11.445], [9.414, 5.697, 15.103], [10.437, 7.407, 7.579], [7.871, 2.339, 12.269], [5.292, 5.45, 6.047], [2.692, 6.386, 6.398], [2.573, 0.746, 9.507], [8.342, 5.941, 9.007], [5.518, 6.651, 11.724], [9.579, 5.556, 9.957], [0.071, 2.704, 6.739], [8.96, 0.892, 5.762], [1.989, 3.991, 9.814], [9.596, 4.108, 15.384], [1.452, 5.934, 11.425], [0.474, 9.676, 11.155], [9.948, 10.167, 6.23], [8.339, 5.241, 7.566], [8.464, 3.611, 5.548], [7.444, 1.581, 9.14], [8.266, 10.472, 13.129], [0.764, 9.048, 12.59], [5.175, 1.942, 12.176], [4.161, 2.634, 6.732], [5.199, 0.071, 7.881], [8.218, 5.172, 5.947], [0.951, 0.298, 6.228], [2.693, 2.35, 6.06], [10.4, 7.28, 5.948], [2.547, 5.174, 7.491], [3.906, 0.121, 8.859], [10.098, 8.784, 10.091], [8.208, 7.57, 8.848], [5.4, 6.366, 7.414], [3.919, 6.022, 5.364], [6.625, 0.3, 8.589], [1.715, 1.569, 8.389], [3.0, 1.632, 10.772], [4.995, 1.237, 6.755], [9.597, 8.398, 8.578], [3.162, 4.442, 8.819], [3.12, 7.67, 7.292], [1.366, 6.71, 5.546], [5.645, 5.674, 13.004], [5.595, 2.596, 18.88], [1.871, 9.685, 22.632], [1.872, 6.187, 22.636], [2.49, 4.442, 17.124], [4.679, 7.973, 18.238], [1.869, 2.685, 22.632], [7.306, 6.12, 15.936], [8.187, 2.7, 18.49], [3.628, 7.173, 15.243], [0.294, 2.966, 19.007], [0.173, 9.616, 18.951], [5.337, 6.282, 19.007], [2.955, 7.159, 17.424], [4.276, 4.438, 20.623], [5.857, 10.174, 14.819], [9.525, 4.443, 20.621], [3.022, 7.936, 22.208], [5.414, 7.362, 16.425], [8.171, 9.421, 18.287], [9.529, 7.935, 20.623], [9.552, 6.554, 12.468], [3.018, 0.936, 22.205], [6.797, 0.938, 20.819], [9.318, 4.384, 18.608], [0.436, 9.685, 21.103], [5.686, 6.187, 21.107], [1.258, 6.077, 17.04], [4.021, 0.289, 15.22], [9.522, 0.942, 20.62], [1.551, 4.438, 20.818], [9.562, 9.689, 22.571], [9.56, 2.69, 22.572], [6.8, 5.927, 14.083], [9.564, 6.187, 22.578], [7.837, 0.928, 16.563], [0.253, 6.071, 18.942], [9.358, 7.896, 18.504], [6.739, 2.681, 17.01], [6.801, 4.439, 20.817], [8.075, 3.815, 15.89], [0.026, 1.089, 17.262], [3.529, 9.913, 17.334], [4.272, 0.937, 20.622], [7.123, 6.187, 22.635], [4.313, 9.688, 22.58], [2.877, 2.18, 18.495], [4.388, 0.898, 18.464], [8.268, 0.938, 22.204], [8.328, 6.128, 17.9], [4.313, 6.185, 22.576], [8.272, 7.936, 22.207], [1.556, 7.937, 20.816], [3.018, 4.435, 22.206], [7.12, 2.689, 22.634], [6.803, 7.936, 20.818], [5.682, 2.688, 21.106], [7.122, 9.686, 22.633], [9.05, 0.705, 18.454], [5.016, 1.583, 16.587], [5.684, 9.686, 21.107], [3.111, 9.026, 14.894], [8.075, 8.052, 15.416], [0.433, 2.688, 21.103], [4.285, 5.937, 13.867], [8.27, 4.438, 22.206], [1.547, 0.936, 20.816], [7.812, 10.001, 15.068], [0.435, 6.188, 21.107], [2.117, 1.204, 15.858], [1.425, 2.619, 17.261], [4.278, 7.943, 20.625], [4.31, 2.687, 22.575], [8.34, 0.806, 10.266], [10.257, 7.656, 14.174], [0.727, 0.955, 13.973], [10.47, 4.269, 16.852], [5.475, 9.691, 19.003], [1.229, 9.757, 16.89], [3.094, 1.15, 13.466], [4.317, 4.414, 18.342], [5.913, 4.54, 16.825], [0.11, 7.808, 16.934]]}, "structure_after_r2SCAN": {"cell_angstrom": [10.5, 10.5, 28.0], "elements": "O Si O Si O O O Si Si Si Si O O O O O O O Si O O O O O O O O Si Si O O O Si Si Si Si O O O O O Si O Si Si O O Si O O O Si Si Si O O Si O O O O O O O O O O Si Si O O Si O O O O Hf O Hf O Hf O O O O O O O Hf O O O O Hf O Hf Hf Hf Hf Hf O O O O O O O O Hf Hf O O O O O O O O Hf Hf O O Hf O Hf O O Hf O Hf O Hf O O Hf O Hf O Hf Hf O Hf O O O Sm Sm O O Sm O Sm O O", "tags": "1110001101110111100011001101110100101100111100011110000000010000010000011221121111111212211212212211222212111121112221121222222221121121221211221111111111", "positions_angstrom": [[0.142, 3.91, 11.708], [3.603, 2.031, 12.14], [6.633, 2.663, 9.973], [8.991, 2.382, 6.467], [5.299, 9.043, 7.366], [9.316, 6.219, 5.381], [10.274, 9.717, 14.99], [8.71, 0.876, 11.763], [4.609, 7.704, 7.949], [1.733, 4.252, 11.396], [6.499, 2.788, 11.59], [1.732, 9.983, 10.056], [9.418, 9.768, 7.728], [10.573, 2.787, 14.495], [6.899, 5.624, 9.717], [1.814, 6.41, 14.976], [4.263, 5.197, 9.744], [3.86, 3.095, 8.254], [1.38, 1.75, 6.826], [6.755, 5.609, 5.374], [2.847, 3.496, 12.339], [4.899, 7.649, 9.519], [10.026, 8.776, 5.38], [5.055, 3.831, 6.115], [6.108, 4.219, 12.156], [10.366, 0.672, 11.569], [8.08, 2.36, 7.821], [5.459, 6.244, 10.14], [10.255, 5.528, 11.384], [9.509, 5.508, 14.956], [10.437, 7.407, 7.579], [7.911, 2.245, 12.217], [5.292, 5.45, 6.047], [2.692, 6.386, 6.398], [2.565, 0.722, 9.474], [8.342, 5.941, 9.007], [5.543, 6.635, 11.703], [9.616, 5.495, 9.875], [0.071, 2.704, 6.739], [8.96, 0.892, 5.762], [2.0, 3.995, 9.822], [9.708, 3.921, 15.196], [1.419, 5.876, 11.498], [0.518, 9.651, 11.055], [9.948, 10.167, 6.23], [8.339, 5.241, 7.566], [8.464, 3.611, 5.548], [7.467, 1.562, 9.103], [8.411, 10.361, 12.992], [0.868, 9.065, 12.494], [5.211, 1.917, 12.064], [4.161, 2.634, 6.732], [5.199, 0.071, 7.881], [8.218, 5.172, 5.947], [0.951, 0.298, 6.228], [2.693, 2.35, 6.06], [10.4, 7.28, 5.948], [2.547, 5.174, 7.491], [3.906, 0.121, 8.859], [10.096, 8.732, 10.086], [8.208, 7.57, 8.848], [5.4, 6.366, 7.414], [3.919, 6.022, 5.364], [6.625, 0.3, 8.589], [1.715, 1.569, 8.389], [2.931, 1.589, 10.764], [4.995, 1.237, 6.755], [9.597, 8.398, 8.578], [3.162, 4.442, 8.819], [3.12, 7.67, 7.292], [1.366, 6.71, 5.546], [5.735, 5.595, 12.918], [5.76, 2.392, 18.675], [2.036, 9.497, 22.426], [2.037, 5.999, 22.43], [2.58, 4.224, 16.818], [4.817, 7.812, 18.072], [2.034, 2.497, 22.426], [7.426, 5.951, 15.794], [8.328, 2.516, 18.287], [3.736, 7.023, 15.111], [0.448, 2.789, 18.813], [0.306, 9.409, 18.773], [5.537, 6.134, 18.815], [3.075, 6.93, 17.284], [4.441, 4.25, 20.417], [6.002, 9.994, 14.636], [9.69, 4.255, 20.415], [3.187, 7.748, 22.002], [5.52, 7.19, 16.263], [8.32, 9.226, 18.111], [9.694, 7.747, 20.417], [9.443, 6.465, 12.338], [3.183, 0.748, 21.999], [6.962, 0.75, 20.613], [9.449, 4.182, 18.43], [0.601, 9.497, 20.897], [5.852, 5.999, 20.901], [1.366, 5.862, 16.845], [4.18, 0.105, 15.032], [9.687, 0.754, 20.414], [1.716, 4.25, 20.612], [9.727, 9.501, 22.365], [9.725, 2.502, 22.366], [6.918, 5.847, 13.948], [9.729, 5.999, 22.372], [7.949, 0.716, 16.423], [0.406, 5.884, 18.75], [9.483, 7.691, 18.31], [6.886, 2.484, 16.798], [6.966, 4.251, 20.611], [8.196, 3.544, 15.622], [0.149, 0.908, 17.087], [3.749, 9.702, 17.13], [4.437, 0.749, 20.416], [7.288, 5.999, 22.429], [4.478, 9.5, 22.374], [3.011, 1.982, 18.283], [4.54, 0.73, 18.26], [8.432, 0.75, 21.998], [8.461, 5.923, 17.744], [4.478, 5.997, 22.37], [8.437, 7.748, 22.001], [1.721, 7.749, 20.61], [3.183, 4.247, 22.0], [7.285, 2.501, 22.428], [6.968, 7.748, 20.612], [5.848, 2.5, 20.9], [7.287, 9.498, 22.427], [9.18, 0.519, 18.272], [5.148, 1.429, 16.375], [5.849, 9.498, 20.901], [3.198, 8.861, 14.705], [8.172, 7.881, 15.336], [0.598, 2.5, 20.897], [4.379, 5.731, 13.797], [8.435, 4.25, 22.0], [1.712, 0.748, 20.61], [7.964, 9.815, 14.928], [0.6, 6.0, 20.901], [2.274, 1.011, 15.713], [1.552, 2.429, 17.047], [4.443, 7.755, 20.419], [4.475, 2.499, 22.369], [8.384, 0.768, 10.183], [10.383, 7.51, 14.044], [0.847, 0.755, 13.797], [10.556, 4.074, 16.675], [5.635, 9.519, 18.814], [1.411, 9.536, 16.746], [3.24, 1.021, 13.358], [4.422, 4.256, 18.101], [6.106, 4.372, 16.629], [0.199, 7.577, 16.723]]}, "notes_on_the_results": {"known_limit": "Where our DFT code holds a lanthanide's 4f shell in the core, it uses pslibrary's PAW files with an added f projector. That projector was set by agreement with VASP, so a repeat in VASP isn't wholly independent. "}, "run_times": ["melt and quench of 2 cells with the learned potential PET-MAD, 64 runs (154 atoms): 2,962 to 6,970 s each on 4 vCPUs (AMD EPYC).", "r²SCAN relaxation in our DFT code, 128 runs (154 atoms): 125 to 928 s each on 16 vCPUs (AMD EPYC, Intel Xeon).", "HSE06 single point in our DFT code, 4 runs (154 atoms): 391 to 704 s each on 16 vCPUs (AMD EPYC, Intel Xeon)."]}